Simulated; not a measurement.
{"formula": "LaTmO3", "space_group": "Pnma", "property": "phonon spectrum", "method": {"name": "harmonic phonons by finite displacements in r²SCAN", "program": "Our DFT code for the forces and phonopy 4.13 for the interpolation, with our own scripts for the force constants and sums", "known_error": "In our tests of r²SCAN on insulators without moments, the highest optical frequency at Γ, without any longitudinal shift, was typically 1.3% from the measured one (91 crystals) and the entropy at 298 K 1.2% (62), with nine in ten within about 6 and 4%, but one soft polar mode was 30% too low."}, "notes": ["The force constants are from frozen waves at 8 distinct wavevectors, on a superlattice that is at least 11 Å across.", "The LO–TO splitting is from Born charges and ε∞ found by perturbation theory in our DFT code with r²SCAN.", "The sums over the modes are given whether or not the crystal survives to each temperature, and leave out anharmonicity and thermal expansion.", "The sums also lack the part of the 4f electrons that are held in the core.", "An instability between the calculated wavevectors could be missed, as could a weak one to a uniform strain.", "The Debye temperature is that of a Debye spectrum with the same mean frequency, and can lie far from the usual one, which rests on the sound waves.", "The dispersion's lines are in the reciprocal axes of the conventional cell, and run from Γ up to the wave that doubles the primitive cell. A point with * is interpolated, which is least sure for the lowest branches, and can make a real mode imaginary. At ζ = 0 the longitudinal modes have their shift for that direction.", "Wavevectors q are in the reciprocal axes of the conventional cell.", "Our tests of these vibrations against measurement had no crystal with a partly filled 4f shell in the core.", "The remaining notes are on the crystal's structure and ground state.", "Tm is calculated as trivalent, with its 4f electrons held in the core, so their moment and levels are left out. Its PAW file is pslibrary's, regenerated with an added f projector that was set by agreement with VASP.", "Tm's empty 4f level may really lie below the conduction band, and narrow the gap.", "The gap in r²SCAN is usually too narrow, unless a real 4f level lies inside it."], "caution": "The crystal's structure or ground state is in some doubt; see the notes after the results.", "values": {"has_imaginary_modes": false, "highest_frequency_cm-1": 636, "optical_frequencies_at_gamma_cm-1": [77, 77, 80, 86, 99, 103, 108, 112, 112, 114, 115, 120, 126, 137, 146, 146, 160, 164, 169, 172, 182, 200, 202, 207, 210, 220, 225, 242, 246, 260, 263, 295, 298, 303, 319, 323, 340, 353, 370, 386, 390, 406, 409, 434, 439, 441, 448, 458, 475, 476, 488, 494, 498, 503, 581, 631, 636], "frequencies_at_zone_boundary_cm-1": {"q = (1/2, 0, 1/2)": [37, 37, 64, 64, 91, 91, 92, 92, 100, 100, 101, 101, 120, 120, 121, 121, 154, 154, 156, 156, 159, 159, 190, 190, 193, 193, 197, 197, 239, 239, 254, 254, 280, 280, 287, 287, 329, 329, 347, 347, 349, 349, 363, 363, 423, 423, 446, 446, 446, 446, 480, 480, 484, 484, 495, 495, 613, 613, 617, 617], "q = (0, 1/2, 0)": [57, 57, 59, 59, 68, 68, 96, 96, 96, 96, 113, 113, 118, 118, 128, 128, 140, 140, 158, 158, 171, 171, 184, 184, 205, 205, 207, 207, 231, 231, 246, 246, 248, 248, 302, 302, 322, 322, 337, 337, 381, 381, 382, 382, 443, 443, 448, 448, 459, 459, 460, 460, 485, 485, 501, 501, 571, 571, 633, 633], "q = (1/2, 1/2, 0)": [60, 60, 60, 60, 79, 79, 79, 79, 99, 99, 99, 99, 148, 148, 148, 148, 153, 153, 153, 153, 165, 165, 165, 165, 196, 196, 196, 196, 233, 233, 233, 233, 288, 288, 288, 288, 347, 347, 347, 347, 359, 359, 359, 359, 451, 451, 451, 451, 469, 469, 469, 469, 486, 486, 486, 486, 610, 610, 610, 610], "q = (0, 1/2, 1/2)": [61, 61, 74, 74, 79, 79, 84, 84, 92, 92, 99, 99, 128, 128, 133, 133, 147, 147, 157, 157, 168, 168, 170, 170, 185, 185, 212, 212, 219, 219, 233, 233, 271, 271, 305, 305, 326, 326, 327, 327, 360, 360, 374, 374, 447, 447, 457, 457, 468, 468, 469, 469, 486, 486, 507, 507, 608, 608, 610, 610], "q = (0, 0, 1/2)": [62, 62, 66, 66, 75, 75, 80, 80, 100, 100, 102, 102, 134, 134, 136, 136, 142, 142, 157, 157, 157, 157, 174, 174, 184, 184, 210, 210, 229, 229, 233, 233, 263, 263, 322, 322, 323, 323, 333, 333, 353, 353, 362, 362, 428, 428, 466, 466, 468, 468, 470, 470, 487, 487, 508, 508, 608, 608, 613, 613], "q = (1/2, 0, 0)": [65, 65, 66, 66, 80, 80, 86, 86, 102, 102, 105, 105, 118, 118, 138, 138, 139, 139, 166, 166, 170, 170, 179, 179, 182, 182, 212, 212, 233, 233, 237, 237, 283, 283, 307, 307, 321, 321, 343, 343, 351, 351, 374, 374, 431, 431, 454, 454, 469, 469, 475, 475, 480, 480, 495, 495, 609, 609, 615, 615], "q = (1/2, 1/2, 1/2)": [75, 75, 75, 75, 81, 81, 81, 81, 102, 102, 102, 102, 118, 118, 118, 118, 148, 148, 148, 148, 177, 177, 177, 177, 198, 198, 198, 198, 249, 249, 249, 249, 274, 274, 274, 274, 347, 347, 347, 347, 353, 353, 353, 353, 442, 442, 442, 442, 462, 462, 462, 462, 487, 487, 487, 487, 615, 615, 615, 615]}, "dispersion_cm-1": {"(ζ, 0, 0)": {"ζ = 0": [0, 0, 0, 77, 80, 81, 86, 99, 103, 108, 112, 112, 114, 115, 120, 126, 146, 146, 153, 160, 164, 169, 172, 182, 200, 202, 207, 211, 220, 242, 246, 260, 263, 295, 298, 303, 318, 319, 323, 353, 370, 386, 388, 390, 406, 409, 434, 439, 441, 458, 470, 475, 488, 494, 498, 503, 581, 604, 631, 636], "ζ = 1/4*": [39, 43, 74, 76, 79, 87, 88, 90, 93, 103, 103, 107, 110, 122, 123, 131, 139, 141, 162, 164, 166, 172, 177, 178, 198, 199, 210, 211, 214, 238, 248, 252, 266, 290, 306, 311, 313, 316, 341, 346, 347, 374, 375, 390, 420, 432, 434, 449, 451, 462, 473, 475, 482, 492, 497, 500, 588, 606, 626, 629], "ζ = 1/2": [65, 65, 66, 66, 80, 80, 86, 86, 102, 102, 105, 105, 118, 118, 138, 138, 139, 139, 166, 166, 170, 170, 179, 179, 182, 182, 212, 212, 233, 233, 237, 237, 283, 283, 307, 307, 321, 321, 343, 343, 351, 351, 374, 374, 431, 431, 454, 454, 469, 469, 475, 475, 480, 480, 495, 495, 609, 609, 615, 615]}, "(0, ζ, 0)": {"ζ = 0": [0, 0, 0, 77, 77, 86, 99, 99, 103, 108, 112, 112, 114, 120, 126, 133, 137, 146, 146, 160, 164, 172, 182, 184, 202, 207, 210, 220, 225, 225, 242, 246, 260, 263, 295, 298, 319, 323, 340, 353, 370, 386, 390, 406, 409, 410, 438, 441, 448, 458, 475, 476, 488, 494, 498, 503, 562, 581, 631, 636], "ζ = 1/4*": [30, 31, 50, 69, 75, 83, 89, 93, 103, 103, 114, 114, 118, 124, 124, 133, 137, 147, 148, 154, 171, 172, 180, 191, 196, 206, 209, 216, 227, 229, 244, 244, 255, 258, 297, 305, 315, 325, 334, 355, 365, 384, 386, 393, 422, 435, 440, 447, 449, 460, 468, 472, 486, 490, 499, 502, 564, 578, 632, 635], "ζ = 1/2": [57, 57, 59, 59, 68, 68, 96, 96, 96, 96, 113, 113, 118, 118, 128, 128, 140, 140, 158, 158, 171, 171, 184, 184, 205, 205, 207, 207, 231, 231, 246, 246, 248, 248, 302, 302, 322, 322, 337, 337, 381, 381, 382, 382, 443, 443, 448, 448, 459, 459, 460, 460, 485, 485, 501, 501, 571, 571, 633, 633]}, "(0, 0, ζ)": {"ζ = 0": [0, 0, 0, 77, 77, 81, 88, 99, 103, 108, 112, 112, 114, 115, 120, 137, 146, 146, 146, 164, 166, 169, 172, 182, 200, 207, 210, 212, 225, 242, 246, 259, 260, 263, 295, 298, 303, 319, 340, 353, 370, 386, 390, 406, 409, 434, 436, 439, 448, 458, 468, 475, 476, 494, 498, 503, 581, 596, 631, 636], "ζ = 1/4*": [40, 42, 76, 76, 77, 81, 84, 90, 93, 98, 100, 106, 110, 120, 131, 137, 144, 147, 149, 159, 161, 168, 181, 190, 194, 201, 205, 213, 214, 234, 240, 249, 250, 275, 306, 309, 316, 319, 342, 342, 350, 370, 377, 380, 417, 432, 447, 453, 461, 467, 475, 478, 486, 490, 500, 501, 591, 598, 624, 631], "ζ = 1/2": [62, 62, 66, 66, 75, 75, 80, 80, 100, 100, 102, 102, 134, 134, 136, 136, 142, 142, 157, 157, 157, 157, 174, 174, 184, 184, 210, 210, 229, 229, 233, 233, 263, 263, 322, 322, 323, 323, 333, 333, 353, 353, 362, 362, 428, 428, 466, 466, 468, 468, 470, 470, 487, 487, 508, 508, 608, 608, 613, 613]}}, "density_of_states": {"bin_width_cm-1": 40, "percent_of_modes": [0, 9, 13, 11, 10, 7, 6, 4, 8, 4, 2, 11, 7, 0, 1, 5]}, "mean_frequency_cm-1": 275, "mean_frequency_by_element_cm-1": {"La": 130, "Tm": 147, "O": 367}, "debye_temperature_of_the_mean_frequency_K": 528, "widest_gap_cm-1": 54, "branch_groups": [{"branches": 56, "range_cm-1": [0, 508], "kinetic_energy_percent": {"O": 57, "La": 21, "Tm": 21}}, {"branches": 4, "range_cm-1": [562, 636], "kinetic_energy_percent": {"O": 97}}], "zero_point_energy_meV_per_atom": 51.2, "vibrational_free_energy_meV_per_atom": {"50 K": 51, "100 K": 48, "200 K": 35, "298 K": 13, "600 K": -93, "1000 K": -291}, "vibrational_entropy_J_per_K_mol_atoms": {"50 K": 2.3, "100 K": 7.6, "200 K": 17.6, "298 K": 25.3, "600 K": 41.1, "1000 K": 53.5}, "isochoric_heat_capacity_J_per_K_mol_atoms": {"50 K": 4.8, "100 K": 10.8, "200 K": 17.8, "298 K": 21.0, "600 K": 23.8, "1000 K": 24.5}, "isochoric_specific_heat_at_298_K_J_per_g_K": 0.294, "mean_on_site_force_constant_N_per_m": {"La": 183, "Tm": 268, "O": 146}, "rms_displacement_along_one_axis_at_298_K_Å": {"La": 0.078, "Tm": 0.063, "O": 0.095}, "rms_displacement_along_one_axis_at_0_K_Å": {"La": 0.034, "Tm": 0.029, "O": 0.061}, "rms_displacement_by_axis_at_298_K_Å": {"La": {"a": 0.072, "b": 0.084, "c": 0.077}, "Tm": {"a": 0.062, "b": 0.064, "c": 0.063}, "O": {"a": 0.092, "b": 0.102, "c": 0.091}}}, "structure": {"cell": {"a": 6.017, "b": 8.394, "c": 5.828}, "sites": [["La", "4c", 0.0487, 0.25, 0.4854], ["Tm", "4a", 0, 0, 0], ["O", "4c", 0.4485, 0.25, 0.6212], ["O", "8d", 0.196, 0.5645, 0.6944]], "relaxed_in": "r²SCAN", "starting_structure": "a calculated one from the Materials Project"}, "ground_state": {"method": "r²SCAN", "program": "our DFT code", "energy_above_hull_meV_per_atom": 0, "magnetic_order_without_4f_moments": "none"}, "notes_on_the_results": {"notes": ["The optical frequencies at Γ are without the shift of the longitudinal modes, which takes none above the highest.", "The zone's boundary is listed only where a wave doubles the cell. The softest mode there has 56% of its kinetic energy on La, 23% on Tm and 21% on O, and moves the atoms mostly along b. O moves furthest.", "The remaining notes are on the crystal's structure and ground state.", "Learned potentials relaxed some other structures of this formula and put them higher, and DFT didn't calculate them, so one may still be lower."]}, "run_times": {"this_property": ["Our DFT code, r²SCAN single point, 21 runs (20 atoms, 32 k-points): 20 to 35 s each on 4 vCPUs (AMD EPYC), summing to 9.8 min.", "Our DFT code, r²SCAN single point, 60 runs (40 atoms, 16 k-points): 14 to 40 s each on 16 vCPUs (AMD EPYC), summing to 21 min.", "Our DFT code, r²SCAN DFPT permittivity and Born charges with their ground state (20 atoms, 36 k-points, 144-point k-mesh for the field's response in a reduced basis): 9.3 min on 4 vCPUs (Intel Xeon Platinum 8488C).", "phonopy, phonon spectrum and thermal properties from given force constants (20 atoms): 4 s on 4 vCPUs (AMD EPYC).", "phonopy, phonon density of states from given force constants (20 atoms): 2 s on 4 vCPUs (AMD EPYC).", "phonopy, phonon dispersion from given force constants (20 atoms): 2 s on 4 vCPUs (AMD EPYC).", "Together these used 6.9 vCPU-hours."]}}